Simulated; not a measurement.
{"material": "amorphous Si₇₀Sr₃₀ oxide", "family": "silicate glasses and oxynitrides", "design": {"base": "Si", "second": "Sr", "second_percent": 30, "third": null, "third_percent": 0, "fourth": null, "fourth_percent": 0, "nitrogen": 0}, "nominal_atomic_percent": {"O": 62.96, "Si": 25.93, "Sr": 11.11}, "method": "One cell of this glass, which learned potentials quenched from the melt and DFT then relaxed. One cell's values scatter about the glass's. Springs kept the hot anions from pairing. So fast a quench leaves more disorder than a real glass has, and the composition may really crystallise or unmix. VASP then calculated the cells in r²SCAN+rVV10 at one k-point, without spin. A cell counts as relaxed if no force is over 0.15 eV/Å. A learned potential proposes how the ions follow a strain or a field, and directions in which it slides are pinned. That can leave one cell's modulus a fifth too high. The moduli are Voigt's averages, an upper bound. Neighbours are counted within 1.32 times the cation's usual distance to its three nearest anions, and their means are over the cations. The mean bond length averages each kind of bond's median. The formation energy is from the elements' crystals and molecules, whose runs had their own cutoff and k-meshes, with no correction. The electrons' responses are plain r²SCAN's. The spectrum is of independent electrons on a finer mesh, with the empty bands raised by HSE06's shift. Tauc's line is fitted where α is 30,000 to 200,000 per cm, and no gap is given where it ends well below the cells' lowest transitions. The index is at 633 nm, from ε∞ in a finite field, with that spectrum's dispersion.", "check_against_measurements": {"summary": "Against measurements on dense films and bulk glasses of oxides and oxynitrides, this method's mean error, and its root-mean-square error in a change, were: density 1% low and 5% (45 cases); Young's modulus 18% low and 21% (29 cases); index 1% high and 3% (34 cases); dielectric constant κ 3% low and 37% (76 cases); Tauc gap 13% low and 23% (31 cases, and 1 with no value). Over amorphous materials of all sorts, they were 1% high and 2% for 50 bond lengths, and 1% high and 13% for 53 coordination numbers. No formation energy or thermal conductivity was compared.", "properties": {"density": {"bar": "met", "least_change_taken_as_resolved": "12%"}, "Young's modulus": {"bar": "missed, with an error in a change of 21% (23% among films), against a bar of 11% and 64% for predicting no change", "least_change_taken_as_resolved": "26%"}, "refractive index": {"bar": "missed, with an error in a change of 4.1% among films, against a bar of 3.5% and 19% for predicting no change", "least_change_taken_as_resolved": "7%"}, "dielectric constant κ": {"bar": "missed, with an error in a change of 37% (45% among films), against a bar of 15% and 90% for predicting no change", "least_change_taken_as_resolved": "57%"}, "Tauc gap": {"bar": "missed, with an error in a change of 23%, against a bar of 9% and 39% for predicting no change", "least_change_taken_as_resolved": "26%"}, "mean bond length": {"bar": "missed, with an error in a change of 2.7% among films, against a bar of 2% and 22% for predicting no change", "least_change_taken_as_resolved": "4%"}, "mean coordination number": {"bar": "missed, with an error in a change of 13% (15% among films), against a bar of 10% and 69% for predicting no change", "least_change_taken_as_resolved": "17%"}}}, "atoms_in_the_cell": {"O": 63, "Si": 26, "Sr": 11}, "density_g_per_cm3": 2.995, "youngs_modulus_gpa": 59.963, "mean_coordination": 4.73, "mean_bond_length_angstrom": 1.999, "formation_energy_ev_per_atom": -3.109, "static_dielectric_constant": 6.85, "refractive_index": 1.561, "tauc_gap_ev": 6.132, "bulk_modulus_gpa": 43.217, "shear_modulus_gpa": 23.631, "electronic_dielectric_constant": 2.403, "hse06_gap_between_levels_at_gamma_ev": 5.277, "failures": [], "structure_from_the_learned_potential": {"cubic_cell_side_angstrom": 11.462, "positions_angstrom": {"O": [[4.616, 10.972, 5.806], [10.373, 1.882, 1.884], [10.05, 10.685, 1.739], [6.072, 10.177, 10.868], [3.996, 8.638, 6.95], [8.156, 1.502, 9.109], [6.428, 1.792, 11.136], [4.485, 11.175, 8.934], [9.24, 0.532, 3.887], [8.958, 9.25, 6.045], [1.414, 10.469, 5.531], [3.781, 5.766, 3.83], [2.674, 3.306, 4.145], [3.95, 3.766, 8.594], [9.099, 1.141, 6.648], [4.164, 2.049, 6.62], [5.978, 7.702, 11.182], [0.788, 9.351, 3.287], [8.71, 3.56, 7.651], [0.262, 0.468, 3.499], [4.183, 0.43, 0.029], [2.44, 7.019, 10.881], [4.002, 4.684, 6.092], [2.775, 4.925, 1.572], [1.851, 7.159, 2.717], [1.191, 8.998, 9.706], [10.465, 10.062, 10.674], [5.554, 0.885, 2.175], [7.328, 11.341, 5.437], [10.943, 4.202, 0.843], [2.709, 11.351, 3.352], [11.438, 1.931, 10.945], [0.662, 0.007, 9.185], [1.736, 9.121, 0.905], [4.833, 5.266, 11.349], [4.373, 2.895, 0.915], [1.411, 4.752, 8.558], [6.671, 6.062, 1.735], [10.164, 5.648, 8.923], [6.269, 9.067, 1.968], [8.326, 6.529, 10.581], [8.307, 9.121, 0.338], [4.099, 8.724, 4.295], [8.538, 0.228, 11.377], [10.974, 7.519, 6.497], [7.866, 4.952, 5.638], [10.723, 2.142, 8.45], [7.447, 5.767, 8.18], [2.543, 3.924, 10.751], [7.795, 2.503, 4.791], [8.935, 4.553, 3.195], [3.622, 9.44, 10.713], [10.207, 3.551, 5.216], [1.536, 5.431, 5.188], [11.053, 7.547, 1.426], [6.337, 8.884, 5.597], [7.061, 10.106, 7.758], [1.846, 2.174, 8.954], [4.306, 7.116, 1.682], [6.143, 3.62, 7.241], [8.932, 2.79, 11.276], [10.692, 9.669, 8.028], [8.854, 7.836, 8.241]], "Si": [[8.778, 6.407, 9.092], [2.251, 8.566, 10.892], [10.331, 0.478, 2.717], [7.978, 1.585, 10.756], [6.682, 9.038, 0.447], [9.342, 10.354, 0.314], [4.663, 9.37, 5.667], [4.577, 10.73, 10.432], [4.507, 3.527, 7.093], [0.836, 8.3, 2.026], [1.355, 10.787, 3.967], [8.751, 3.912, 4.62], [8.423, 1.05, 5.149], [5.207, 1.501, 0.775], [9.199, 2.07, 7.959], [2.93, 4.714, 4.842], [11.428, 10.0, 9.402], [9.915, 8.493, 7.168], [10.419, 2.749, 0.491], [7.48, 9.886, 6.245], [3.14, 6.26, 2.414], [3.678, 4.241, 0.388], [7.494, 4.519, 7.166], [2.433, 3.721, 9.14], [5.541, 6.473, 0.717], [0.415, 1.585, 9.44]], "Sr": [[2.697, 0.003, 7.301], [0.292, 3.698, 3.351], [11.191, 5.063, 6.882], [4.309, 1.458, 4.164], [4.035, 9.925, 2.106], [0.446, 5.782, 10.628], [1.771, 7.96, 5.479], [9.057, 6.029, 1.303], [6.078, 0.802, 7.595], [5.855, 8.21, 8.606], [6.041, 7.218, 3.756]]}}, "structure_relaxed_by_dft": {"cubic_cell_side_angstrom": 11.443, "positions_angstrom": {"O": [[4.604, 10.946, 5.814], [10.349, 1.888, 1.882], [10.046, 10.664, 1.737], [6.057, 10.174, 10.864], [3.98, 8.593, 6.929], [8.136, 1.503, 9.091], [6.412, 1.776, 11.12], [4.474, 11.159, 8.906], [9.208, 0.53, 3.871], [8.948, 9.25, 6.026], [1.403, 10.454, 5.539], [3.781, 5.774, 3.836], [2.697, 3.298, 4.158], [3.946, 3.786, 8.596], [9.071, 1.136, 6.632], [4.153, 2.058, 6.625], [5.962, 7.691, 11.149], [0.799, 9.342, 3.284], [8.714, 3.562, 7.641], [0.257, 0.471, 3.506], [4.149, 0.429, 0.017], [2.449, 6.983, 10.879], [4.007, 4.705, 6.104], [2.776, 4.906, 1.595], [1.838, 7.146, 2.713], [1.194, 8.946, 9.681], [10.463, 10.0, 10.666], [5.542, 0.839, 2.164], [7.297, 11.317, 5.422], [10.933, 4.216, 0.851], [2.715, 11.341, 3.367], [11.424, 1.94, 10.937], [0.68, 11.438, 9.208], [1.744, 9.109, 0.897], [4.82, 5.244, 11.333], [4.358, 2.877, 0.934], [1.397, 4.751, 8.547], [6.656, 6.056, 1.728], [10.14, 5.64, 8.887], [6.256, 9.037, 1.969], [8.315, 6.533, 10.565], [8.293, 9.105, 0.342], [4.083, 8.714, 4.271], [8.55, 0.227, 11.34], [10.959, 7.51, 6.478], [7.863, 4.948, 5.631], [10.712, 2.105, 8.434], [7.428, 5.777, 8.162], [2.526, 3.905, 10.748], [7.762, 2.501, 4.782], [8.882, 4.541, 3.172], [3.623, 9.407, 10.677], [10.191, 3.538, 5.183], [1.532, 5.423, 5.171], [11.03, 7.552, 1.411], [6.317, 8.858, 5.592], [7.044, 10.077, 7.752], [1.851, 2.171, 8.936], [4.294, 7.11, 1.672], [6.144, 3.618, 7.239], [8.913, 2.797, 11.257], [10.685, 9.664, 8.011], [8.842, 7.839, 8.221]], "Si": [[8.762, 6.411, 9.071], [2.26, 8.532, 10.872], [10.312, 0.483, 2.715], [7.964, 1.584, 10.739], [6.67, 9.022, 0.443], [9.338, 10.328, 0.313], [4.645, 9.344, 5.654], [4.563, 10.707, 10.406], [4.507, 3.535, 7.098], [0.837, 8.295, 2.021], [1.353, 10.777, 3.975], [8.726, 3.901, 4.601], [8.392, 1.046, 5.133], [5.187, 1.482, 0.773], [9.185, 2.064, 7.945], [2.94, 4.716, 4.847], [11.422, 9.968, 9.39], [9.903, 8.493, 7.148], [10.402, 2.762, 0.495], [7.461, 9.864, 6.233], [3.134, 6.258, 2.416], [3.663, 4.222, 0.399], [7.494, 4.518, 7.16], [2.424, 3.723, 9.134], [5.526, 6.464, 0.705], [0.427, 1.576, 9.437]], "Sr": [[2.686, 0.025, 7.285], [0.319, 3.712, 3.341], [11.174, 5.063, 6.85], [4.333, 1.448, 4.167], [4.032, 9.934, 2.096], [0.419, 5.807, 10.595], [1.77, 7.949, 5.47], [9.038, 6.029, 1.309], [6.07, 0.797, 7.59], [5.839, 8.15, 8.558], [6.038, 7.218, 3.736]]}}, "run_times": ["melt and quench on the learned potential PET-MAD-S 1.6 (with VASP's single points, to correct its pressure), 6 runs (100 to 102 atoms): 6,147 to 9,124 s each on 4 vCPUs (AMD EPYC).", "r²SCAN+rVV10 relaxation in VASP, 6 runs (100 to 102 atoms): 250 to 1,283 s each on 16 vCPUs (AMD EPYC, Intel Xeon).", "r²SCAN response to a field in VASP, 4 runs (100 atoms): 846 to 1,772 s each on 16 vCPUs (AMD EPYC, Intel Xeon).", "r²SCAN response to a field in VASP (again, by damped steps, as the Born charges had missed their sum rule), 3 runs (100 atoms): 968 to 2,796 s each on 16 vCPUs (AMD EPYC, Intel Xeon).", "r²SCAN+rVV10 force constants in VASP, 4 runs (100 atoms): 420 to 760 s each on 16 vCPUs (AMD EPYC, Intel Xeon).", "r²SCAN+rVV10 elastic constants in VASP, 6 runs (100 to 102 atoms): 762 to 1,230 s each on 16 vCPUs (AMD EPYC, Intel Xeon).", "HSE06 levels in VASP, 4 runs (100 atoms): 158 to 318 s each on 16 vCPUs (AMD EPYC).", "r²SCAN optical spectrum in VASP, 4 runs (100 atoms): 540 to 738 s each on 16 vCPUs (AMD EPYC, Intel Xeon)."]}